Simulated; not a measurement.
{"formula": "SiSe2", "space_group": "Ibam", "property": "doping limits", "method": {"name": "r²SCAN+rVV10 supercells of the charged native defects, at one k-point, corrected for their size, and set against HSE06's band edges, with the energies of some that come near setting a limit from a larger supercell of 96 atoms", "program": "VASP 6.6.1, with our DFT code for the band edges and the permittivity, and pydefect 0.10.1 for the correction", "known_error": "Where two crystals' limits differed by 0.75 eV or more, the one with the lower value had reached the higher measured carrier density in 26 of 26 p-type pairs, mostly against three oxides, and 36 of 47 n-type ones, and in wide gaps the limits can be too hopeful by 0.7 eV or more."}, "notes": ["The limits are from vacancies of Si and Se; interstitial Si and Se; the antisites Se on Si and Si on Se. Net charges are in brackets, with any spin. With its electrons paired, each is taken at its usual charges. Unpaired electrons are tried where one of those states has a level for them. A listed state needn't be the defect's stable one anywhere in the gap, and at a high charge may include carriers that the host traps beside it. The supercell has 48 atoms, and its images lie 11.7 Å apart. There, at one mean-value k-point, away from Γ, VASP relaxed 25 defect structures with PBEsol, and then, with r²SCAN+rVV10, each defect's best at each charge that it held. A relaxation stops, often at its first step in the second functional, once it is predicted to gain under 4 meV more in the first or 8 meV in the second, and that gain is counted. One that runs out of steps may have up to 50 meV left. The size correction (after Kumagai and Oba) uses a static permittivity of 4.3 to 9.2 by axis.", "A limit is the Fermi level at which the first of these native defects costs nothing, and says nothing of whether a dopant dissolves or is shallow.", "The remaining notes are on the crystal's structure and ground state.", "A real form can lie above another if it is made at high pressure or temperature. DFT can also misrank two forms, as r²SCAN puts rutile above anatase, and hcp Co above bcc.", "The gap in r²SCAN+rVV10 is typically 20 to 30% too narrow, by our tests."], "caution": "Some of these results are doubtful; see the notes after them.", "values": {"host_band_gap_eV": 2.62, "p_type_limit_above_valence_band_eV": -1.02, "n_type_limit_below_conduction_band_eV": null, "growth_for_these_limits": "the best for each doping"}, "structure": {"cell": {"a": 5.999, "b": 9.57, "c": 5.849}, "sites": [["Si", "4a", 0, 0, 0.25], ["Se", "8j", 0.2146, 0.1244, 0]], "relaxed_in": "r²SCAN+rVV10", "starting_structure": "a measured one from the Crystallography Open Database"}, "ground_state": {"method": "r²SCAN+rVV10", "program": "our DFT code", "energy_above_hull_meV_per_atom": 15, "magnetic_order": "none"}, "notes_on_the_results": {"notes": ["Aligned by the mean electrostatic potential, HSE06's valence-band top lies 0.34 eV below r²SCAN+rVV10's, and its conduction-band bottom 0.27 eV above r²SCAN+rVV10's, whose gap is 2.01 eV with the supercell's settings. HSE06 can make a gap this wide too narrow, and both limits too hopeful. In our tests the limits were up to 0.7 eV too hopeful in main-group oxides and nitrides, and the gaps fell shortest in salts, while those of titanates and a tantalate were about right. The chemical potentials are bounded by the crystal's competing phases, calculated in our DFT code with r²SCAN+rVV10 at 0 K. Any lower form of its own formula is ignored.", "With r²SCAN+rVV10, VASP also relaxed the defects that come within 0.2 eV of setting the p-type limit in a larger supercell, of 96 atoms whose images lie 15.1 Å apart, and corrected them likewise. That changed their energies by +0.06 eV for interstitial Si (2+), −0.44 eV for interstitial Si (3+, spin 1/2) and −0.89 eV for interstitial Si (4+). The results include those changes, while the structures and the other defects' energies are the first cell's. The first cell alone gave a p-type limit of −1.09 eV. In our tests, doubling the cell once more moved such defects' pinning levels by 0.03 eV on average, either way, and by 0.16 at most.", "p-type limit: −1.02 eV, counted from the valence-band top into the gap, and so inside the band. Only with the Fermi level there would interstitial Si (3+, spin 1/2) cost nothing. This is in the growth that favours p-type doping most, with chemical potentials, counted from the elements at 0 K, of −1.47 eV for Si and 0.00 eV for Se, in equilibrium with elemental Se.", "In that growth, with the Fermi level at the valence-band top, the formation energies, in the order in which the donors would pin it, are 3.05 eV for interstitial Si (3+, spin 1/2), 4.25 eV for interstitial Si (4+), 2.24 eV for interstitial Si (2+) and 3.38 eV for the Se vacancy (2+). Where a defect costs more at a greater charge, by these energies it never takes that charge with the Fermi level in the gap. For interstitial Si (+) there is only a rough estimate from PBEsol, by which it would pin the Fermi level later. Interstitial Si (3+, spin 1/2) has 6 Se at 2.55 to 2.85 Å.", "n-type limit: not settled, since the whole cell rearranged around interstitial Se (2−), which might pin first. The structures that did settle put it at −0.91 eV or more, counted from the conduction-band bottom into the gap. Only with the Fermi level at that value would the Si vacancy (4−) cost nothing. This is with chemical potentials, counted from the elements at 0 K, of 0.00 eV for Si and −0.73 eV for Se, in equilibrium with elemental Si.", "In that growth, with the Fermi level at the conduction-band bottom, the formation energies, in the order in which the acceptors would pin it, are 3.62 eV for the Si vacancy (4−), 2.89 eV for the Si vacancy (3−, spin 1/2), 1.99 eV for the Se vacancy (2−), 2.17 eV for Si on Se (2−), 1.48 eV for the Se vacancy (−, spin 1/2) and 1.59 eV for Si on Se (−, spin 1/2). Where a defect costs more at a greater charge, by these energies it never takes that charge with the Fermi level in the gap. Around the Si vacancy (4−), its 4 nearest Se (at first 2.28 Å away) move about 0.25 Å outwards.", "The Se vacancy (+), Se on Si (2+) and Se on Si (+) are left out, since each doesn't hold that charge here, and takes electrons from the valence band or from distant atoms. Whether a defect holds a charge was tested only in PBEsol or r²SCAN, so a state that is left out might be held with the Fermi level between r²SCAN's band edge and HSE06's. The p-type limit lies beyond r²SCAN's own band edge, so such a state could pin the Fermi level sooner. A hole or an electron in a wide orbital that is made of a band's own states is taken to move with that band's edge from r²SCAN to HSE06. The formation energies above include that change, which is 0.68 eV for the Se vacancy (2+), 0.68 eV for interstitial Si (4+) and 0.34 eV for interstitial Si (3+, spin 1/2). Far inside a band, a charge state that wasn't calculated can form first. So may one that the defect doesn't hold at the band's edge. Such a limit can therefore be too hopeful, by up to about 1 eV.", "The remaining notes are on the crystal's structure and ground state.", "The crystal lies 15 meV per atom above another structure of this formula, one built by analogy with a form of SiS₂, in space group P2_1/c, whose strongest bonds, judged by their lengths, form layers."]}, "run_times": {"this_property": ["Our DFT code, r²SCAN single point, 2 runs (6 atoms): 4 s (72 k-points) and 8 s (245 k-points) on 4 vCPUs (Intel Xeon 6975P-C).", "Our DFT code, r²SCAN single point with band energies, 3 runs (6 atoms): from 4 s (5×5×5 k-mesh, bands at 4 k-points) to 15 s (72 k-points, bands at 78 k-points) on 4 vCPUs, summing to 25 s.", "Our DFT code, HSE06 single point with band energies (6 atoms, 4×4×4 k-mesh, bands at 2 k-points): 30 s on 16 vCPUs (Intel Xeon).", "Our DFT code, r²SCAN DFPT Γ-point phonons, permittivity and Born charges with their ground state (6 atoms, 5×5×5 k-mesh, further k-points of its own for the field's response): 60 s on 4 vCPUs (Intel Xeon Platinum 8488C).", "pydefect, finite-size charge corrections, 38 runs: 1 to 3 s each on 4 vCPUs, summing to 77 s.", "Our DFT code, r²SCAN DFPT permittivity and Born charges with their ground state (6 atoms, 5×5×5 k-mesh, further k-points of its own for the field's response): 10 s on 16 vCPUs (AMD EPYC).", "Our DFT code, RPA@r²SCAN dielectric matrix at one q-point with its ground state (6 atoms, 4 k-points, 700 empty bands, 150 eV screening cutoff): 10 s on 16 vCPUs (Intel Xeon).", "Our DFT code, DD-RSH-CAM single point (6 atoms, 4×4×4 k-mesh): 27 s on 16 vCPUs (AMD EPYC).", "Our DFT code, DD-RSH-CAM's screened stand-in single point with band energies (6 atoms, 4×4×4 k-mesh, bands at 2 k-points): 27 s on 16 vCPUs (Intel Xeon).", "Its runs, timed or not, include those on the perfect crystal, and any on an element, but not those behind its hull of competing phases."]}}